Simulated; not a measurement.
{"material": "amorphous SiO₂/largely crystalline HfO₂ with an oxide layer of 50% Ra and 50% Yb", "family": "dipole layers between amorphous silica and largely crystalline hafnia", "design": {"dopant": "Yb", "codopant": "Ra", "share": 50}, "added_cations_1e14_per_cm2": {"Ra": 3.63, "Yb": 3.63}, "method": "Learned potentials made this structure. NEP89 quenched the two films, and PET-MAD relaxed them, and then, with every mass set to 25 u, melted the middle of the stack at 5000 K, held it at 3200 K for 4.5 ps, cooled it to 1400 K in 9 ps and then to 100 K, and relaxed it. r²SCAN in VASP at 420 eV (PAW, Γ point, dipole correction) then relaxed it for up to 12 steps, towards 0.12 eV/Å. Atoms tagged 0 stayed where the potentials put them, and those tagged 2 moved as one body. A threshold shift is the vacuum step of a blank, which is the same stack with a layer of HfO₂, less this stack's. The learned potential is poor for open 4f shells, so it melted Lu in place of Yb, and only the DFT relaxation tells the two apart. There Yb is trivalent, with its 4f electrons held in the core, so their levels are left out of the gap. Our DFT code has no PAW file of Eu, Gd or Yb with 4f in the core, so VASP calculated these cells. The undoped ones are our DFT code's.", "check_against_measurements": "This method missed its check: for six elements, differences between mean shifts were 0.32 V off, where 0.25 was allowed and predicting no change gives 0.44. That supports a large change's direction, and not its size. The other quantities are unchecked. No measured shift was compared for Ra. No measured shift was compared for Yb.", "limits": "There is no silicon channel, gate metal or fixed charge, and the layer was put at the interface by hand. The potentials have no explicit long-range electrostatics. PET-MAD's energies favour large dipoles more than r²SCAN's do, so it probably exaggerates differences between layers. The slab's free faces can set its gap. The melt's height is fixed by an assumed volume for each oxide, which the added thickness mostly repeats.", "note": "This is one small glass. Its step scatters from glass to glass by 0.6 to 1.2 V, depending on the layer, so only the mean of many is a prediction. A state's shares are of its weight inside VASP's PAW spheres, and another division would give other shares.", "zero_of_the_shifts": "The blank only adds HfO₂ to HfO₂, which should shift nothing, yet its vacuum step lies 0.26 ± 0.05 V from that of the stack with no layer, for an unknown cause. So the zero of these shifts is unsure by about that much, and those from the blank were mostly more negative than the measured ones.", "threshold_shift_of_all_cells_V": {"mean": -0.791, "standard_error": 0.085, "cells": 128, "mean_from_the_stack_with_no_layer": -0.526}, "r2SCAN": {"vacuum_step_hafnia_less_silica_eV": -0.232, "slab_gap_eV": 3.621, "highest_filled_state_shares": {"Si": 0.0, "O": 0.88, "Hf": 0.08, "Yb": 0.0, "Ra": 0.04}, "lowest_empty_state_shares": {"Si": 0.11, "O": 0.33, "Hf": 0.03, "Yb": 0.49, "Ra": 0.05}, "threshold_shift_V": -1.601, "largest_force_left_eV_per_angstrom": 0.326, "dopants": {"Ra": {"effective_coordination_number": 6.28, "oxygen_bond_angstrom": 2.874, "share_of_its_oxygens_on_Si": 0.41, "share_of_its_oxygens_on_Hf": 0.68}, "Yb": {"effective_coordination_number": 4.56, "oxygen_bond_angstrom": 2.149, "share_of_its_oxygens_on_Si": 0.8, "share_of_its_oxygens_on_Hf": 0.2}}, "Si_O_Si_bridges": 40, "oxygens_on_one_Si": 16, "O_O_bonds": 0}, "structure_from_the_learned_potentials": {"cell_angstrom": [10.5, 10.5, 30.0], "elements": "Si O O O O Si O Si O O O O O O O O Si O O O O Si Si O Si Si Si Si O O O O O O O O O Si O O O Si Si O O O Si O Si Si Si Si O O Si O O O O O O O Si Si O O Si Si O Si O O Hf O O O Hf O O Hf O Hf Hf Hf O O O Hf Hf Hf O O O O O O O O O O O Hf O Hf Hf O O O Hf Hf O Hf O Hf O O O O O Hf Hf O O O O O Hf O O O O Hf Hf O Hf O O O O O O O Hf Hf Yb O O O Ra O O Yb O Yb Ra Yb O O O O Ra Ra", "tags": "111110011001101000000000011101110111111111001001100110110110101100000001212111111121211212121212122122221121111111212222212221112212211122221222111111111111111111", "positions_angstrom": [[1.619, 9.316, 11.503], [5.907, 3.425, 11.163], [5.792, 6.704, 13.178], [2.312, 7.954, 10.977], [4.184, 0.253, 10.524], [8.188, 0.898, 7.008], [1.486, 5.811, 5.359], [4.465, 5.68, 13.209], [10.423, 3.241, 11.383], [5.612, 6.841, 7.356], [10.018, 4.666, 8.619], [8.198, 3.447, 9.904], [8.612, 1.286, 11.221], [2.063, 1.444, 7.979], [8.73, 9.032, 10.575], [3.98, 1.221, 6.031], [5.26, 0.381, 6.601], [0.76, 6.857, 7.675], [5.217, 0.581, 8.202], [10.128, 4.132, 6.112], [8.543, 2.496, 7.335], [6.962, 6.324, 8.154], [1.515, 7.2, 6.268], [6.756, 0.891, 6.196], [4.861, 9.972, 9.31], [2.232, 6.363, 11.29], [9.434, 2.468, 10.415], [8.137, 1.072, 12.757], [9.312, 0.175, 6.034], [0.802, 6.642, 15.261], [7.552, 5.206, 11.81], [1.299, 6.126, 12.602], [3.102, 7.544, 6.482], [0.192, 8.92, 12.215], [8.838, 2.277, 13.629], [1.345, 4.239, 14.412], [6.258, 9.384, 9.931], [2.592, 0.618, 13.766], [1.398, 10.403, 10.302], [10.287, 1.704, 9.268], [6.463, 5.482, 9.451], [8.44, 0.976, 17.222], [1.259, 4.335, 6.073], [4.125, 8.691, 8.617], [1.627, 5.658, 9.965], [7.865, 5.227, 7.289], [2.407, 1.551, 6.349], [8.396, 7.55, 12.787], [7.402, 6.32, 13.062], [0.943, 5.465, 8.496], [9.067, 4.085, 7.368], [7.724, 9.162, 9.312], [8.504, 10.042, 13.128], [0.387, 9.993, 7.898], [9.085, 8.881, 12.127], [1.088, 0.927, 14.326], [1.448, 0.438, 5.653], [7.553, 10.103, 17.149], [3.318, 6.125, 14.32], [7.754, 7.709, 8.587], [3.709, 5.762, 11.75], [8.077, 10.421, 8.353], [7.004, 4.374, 10.466], [1.634, 5.825, 14.194], [0.643, 8.482, 5.716], [5.111, 9.277, 6.277], [0.287, 9.986, 6.275], [4.492, 8.036, 7.16], [2.027, 2.975, 5.615], [0.948, 0.635, 8.9], [1.867, 4.512, 7.576], [3.562, 0.459, 15.025], [8.404, 9.737, 23.102], [3.475, 0.965, 18.998], [4.523, 9.73, 24.588], [5.93, 2.795, 20.77], [10.112, 0.976, 20.499], [2.275, 2.748, 17.158], [8.66, 2.682, 20.933], [2.128, 6.234, 19.416], [7.977, 6.324, 17.138], [4.833, 7.967, 20.496], [0.569, 0.976, 24.199], [2.164, 9.684, 19.225], [7.289, 0.988, 22.819], [8.713, 4.434, 19.024], [6.182, 8.07, 18.814], [5.82, 0.983, 24.213], [7.478, 6.279, 19.041], [3.161, 6.221, 23.108], [3.419, 9.692, 20.928], [1.714, 9.723, 24.627], [5.94, 6.233, 20.578], [4.523, 6.225, 24.59], [3.422, 6.225, 20.983], [1.715, 6.221, 24.627], [0.682, 9.726, 20.679], [6.968, 6.237, 24.641], [1.718, 2.722, 24.626], [0.93, 7.86, 18.922], [4.573, 4.481, 22.625], [0.571, 7.974, 24.204], [4.569, 0.978, 22.627], [0.57, 4.474, 24.202], [2.162, 2.745, 19.207], [0.726, 6.222, 20.86], [4.526, 2.733, 24.582], [8.688, 6.252, 20.864], [7.358, 2.783, 19.318], [10.064, 7.966, 20.521], [0.934, 4.591, 18.896], [4.795, 0.992, 20.518], [3.414, 2.76, 20.908], [10.069, 4.5, 20.522], [9.816, 0.988, 22.615], [0.679, 2.735, 20.661], [9.82, 7.982, 22.62], [4.573, 7.973, 22.63], [9.773, 9.737, 24.573], [5.82, 4.483, 24.215], [8.406, 6.237, 23.108], [3.477, 7.897, 18.957], [7.291, 7.985, 22.822], [6.969, 2.734, 24.635], [6.966, 9.735, 24.632], [8.775, 0.986, 18.896], [4.836, 4.512, 20.488], [6.232, 1.016, 19.027], [2.042, 0.973, 22.811], [9.774, 6.232, 24.581], [6.182, 4.416, 18.776], [8.404, 2.738, 23.104], [3.159, 9.724, 23.11], [8.658, 9.806, 20.945], [7.346, 9.716, 19.323], [5.923, 9.704, 20.772], [9.818, 4.485, 22.619], [2.047, 7.972, 22.818], [7.291, 4.49, 22.824], [2.043, 4.473, 22.813], [3.475, 4.569, 18.938], [9.777, 2.733, 24.575], [5.822, 7.981, 24.217], [3.159, 2.725, 23.104], [1.452, 0.931, 16.528], [2.195, 9.606, 17.186], [9.81, 0.805, 16.425], [8.728, 8.106, 19.012], [9.618, 4.464, 16.505], [2.886, 1.952, 12.826], [0.968, 0.972, 18.845], [7.049, 3.574, 13.292], [5.04, 4.235, 13.706], [0.689, 2.721, 13.198], [4.588, 3.667, 16.566], [4.724, 1.757, 11.758], [6.532, 1.407, 12.925], [7.812, 5.342, 14.275], [2.548, 9.855, 12.728], [7.709, 2.431, 17.11], [9.648, 8.323, 16.366], [4.611, 8.884, 16.449]]}, "structure_after_r2SCAN": {"cell_angstrom": [10.5, 10.5, 30.0], "elements": "Si O O O O Si O Si O O O O O O O O Si O O O O Si Si O Si Si Si Si O O O O O O O O O Si O O O Si Si O O O Si O Si Si Si Si O O Si O O O O O O O Si Si O O Si Si O Si O O Hf O O O Hf O O Hf O Hf Hf Hf O O O Hf Hf Hf O O O O O O O O O O O Hf O Hf Hf O O O Hf Hf O Hf O Hf O O O O O Hf Hf O O O O O Hf O O O O Hf Hf O Hf O O O O O O O Hf Hf Yb O O O Ra O O Yb O Yb Ra Yb O O O O Ra Ra", "tags": "111110011001101000000000011101110111111111001001100110110110101100000001212111111121211212121212122122221121111111212222212221112212211122221222111111111111111111", "positions_angstrom": [[1.593, 9.378, 11.528], [5.868, 3.398, 11.155], [5.75, 6.701, 13.073], [2.307, 8.034, 10.99], [4.184, 0.265, 10.519], [8.188, 0.898, 7.008], [1.486, 5.811, 5.359], [4.394, 5.733, 13.159], [10.411, 3.297, 11.247], [5.612, 6.841, 7.356], [10.018, 4.666, 8.619], [8.152, 3.44, 9.837], [8.58, 1.31, 11.183], [2.063, 1.444, 7.979], [8.741, 9.052, 10.55], [3.98, 1.221, 6.031], [5.26, 0.381, 6.601], [0.76, 6.857, 7.675], [5.217, 0.581, 8.202], [10.128, 4.132, 6.112], [8.543, 2.496, 7.335], [6.962, 6.324, 8.154], [1.515, 7.2, 6.268], [6.756, 0.891, 6.196], [4.861, 9.972, 9.31], [2.179, 6.44, 11.278], [9.395, 2.474, 10.354], [8.101, 1.138, 12.726], [9.312, 0.175, 6.034], [0.853, 6.95, 15.243], [7.516, 5.162, 11.796], [1.224, 6.252, 12.576], [3.102, 7.544, 6.482], [0.161, 8.975, 12.21], [8.789, 2.412, 13.506], [1.269, 4.446, 14.404], [6.256, 9.38, 9.922], [2.405, 0.79, 13.718], [1.394, 10.447, 10.308], [10.254, 1.686, 9.22], [6.455, 5.47, 9.437], [7.722, 1.219, 16.889], [1.259, 4.335, 6.073], [4.125, 8.691, 8.617], [1.598, 5.721, 9.953], [7.865, 5.227, 7.289], [2.407, 1.551, 6.349], [8.344, 7.581, 12.731], [7.359, 6.334, 12.98], [0.943, 5.465, 8.496], [9.067, 4.085, 7.368], [7.725, 9.163, 9.308], [8.458, 10.092, 13.084], [0.387, 9.993, 7.898], [9.058, 8.919, 12.11], [0.86, 1.087, 14.151], [1.448, 0.438, 5.653], [6.909, 10.311, 16.866], [3.279, 6.283, 14.253], [7.754, 7.709, 8.587], [3.634, 5.795, 11.704], [8.077, 10.421, 8.353], [6.964, 4.344, 10.461], [1.578, 6.022, 14.186], [0.643, 8.482, 5.716], [5.111, 9.277, 6.277], [0.287, 9.986, 6.275], [4.492, 8.036, 7.16], [2.027, 2.975, 5.615], [0.948, 0.635, 8.9], [1.867, 4.512, 7.576], [3.358, 0.757, 14.996], [7.668, 9.995, 22.779], [2.752, 1.247, 18.691], [3.787, 9.988, 24.265], [5.203, 3.044, 20.449], [9.351, 1.217, 20.196], [1.395, 2.985, 16.936], [7.912, 2.919, 20.645], [1.416, 6.47, 19.158], [7.485, 6.54, 16.901], [4.129, 8.197, 20.18], [-0.167, 1.234, 23.876], [1.423, 9.913, 18.972], [6.553, 1.246, 22.495], [8.016, 4.62, 18.735], [5.458, 8.276, 18.485], [5.085, 1.241, 23.889], [6.794, 6.492, 18.699], [2.425, 6.479, 22.784], [2.69, 9.958, 20.622], [0.978, 9.981, 24.303], [5.22, 6.48, 20.276], [3.788, 6.483, 24.266], [2.711, 6.475, 20.69], [0.98, 6.478, 24.303], [-0.069, 9.959, 20.398], [6.233, 6.495, 24.317], [0.983, 2.98, 24.302], [0.204, 8.091, 18.66], [3.838, 4.738, 22.301], [-0.164, 8.232, 23.88], [3.834, 1.236, 22.304], [-0.165, 4.731, 23.879], [1.428, 3.002, 18.964], [-0.0, 6.476, 20.585], [3.79, 2.99, 24.258], [7.966, 6.486, 20.545], [6.638, 3.039, 19.019], [9.331, 8.207, 20.225], [0.223, 4.849, 18.671], [4.078, 1.242, 20.195], [2.693, 2.994, 20.628], [9.335, 4.748, 20.237], [9.08, 1.246, 22.292], [-0.074, 2.975, 20.368], [9.085, 8.24, 22.296], [3.838, 8.231, 22.307], [9.038, 9.995, 24.25], [5.084, 4.741, 23.891], [7.671, 6.494, 22.784], [2.739, 8.128, 18.695], [6.556, 8.243, 22.499], [6.233, 2.992, 24.311], [6.23, 9.992, 24.308], [8.061, 1.332, 18.55], [4.125, 4.768, 20.166], [5.519, 1.282, 18.71], [1.307, 1.231, 22.488], [9.039, 6.489, 24.258], [5.478, 4.666, 18.475], [7.669, 2.995, 22.78], [2.424, 9.982, 22.786], [7.9, 10.103, 20.612], [6.606, 9.932, 18.96], [5.18, 9.948, 20.408], [9.082, 4.743, 22.295], [1.311, 8.23, 22.494], [6.555, 4.748, 22.5], [1.307, 4.731, 22.489], [2.738, 4.783, 18.679], [9.041, 2.991, 24.252], [5.086, 8.238, 23.893], [2.423, 2.983, 22.781], [0.685, 1.138, 16.355], [1.416, 9.814, 16.945], [9.1, 1.089, 16.088], [8.0, 8.371, 18.743], [9.296, 4.562, 16.379], [2.724, 2.077, 12.719], [0.235, 1.181, 18.602], [6.905, 3.596, 13.44], [4.886, 4.26, 13.646], [0.584, 2.961, 13.13], [3.945, 3.332, 16.333], [4.653, 1.775, 11.791], [6.493, 1.428, 12.95], [7.766, 5.395, 14.214], [2.48, 9.954, 12.768], [6.957, 2.646, 16.66], [9.179, 8.485, 16.212], [3.701, 8.744, 16.165]]}, "run_times": ["melt and quench of 2 cells with the learned potential PET-MAD, 64 runs (162 atoms): 2,057 to 6,083 s each on 4 vCPUs (AMD EPYC, Intel Xeon).", "r²SCAN relaxation in VASP, 128 runs (162 atoms): 1,213 to 7,098 s each on 16 vCPUs (AMD EPYC, Intel Xeon).", "HSE06 single point in VASP, 4 runs (162 atoms): 1,849 to 2,240 s each on 16 vCPUs (AMD EPYC, Intel Xeon)."]}